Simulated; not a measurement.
{"formula": "MgGe2Te3", "space_group": "Immm", "property": "orbital make-up of the electronic states", "method": {"name": "r²SCAN+rVV10, with Löwdin's projections of the states", "program": "our DFT code", "known_error": "In our tests on 61 crystals, our DFT code and VASP agreed within 0.05 eV on a centre and 1 point on a share nine times in ten, but another choice of orbitals often changes a share by 10 to 60% of itself, and typically moves a centre by 0.1 eV, or by 0.3 for an early metal's d and 0.7 for a metal's p."}, "notes": ["Our DFT code projects the states on free atoms' orbitals, made orthogonal by Löwdin's method, and our own script averages over energy, so counts and shares are approximate.", "A shell's centre is the mean energy of the middle 80% of its filled states, over all its element's atoms, and its marks are the means around their 10% and 90% points. Its count includes its share of the bonds, so a formally empty shell has one too.", "Energies are from the valence-band top, and states are counted down to −17 eV. A shell may have gaps between its marks, so its centre is a mean and needn't be a level. Weight in a distant band can pull a mark far out, and the centre too.", "The shares of the highest filled and the lowest empty state are means over any states that are degenerate with them. Those within 0.3 eV can differ, since a flatter band nearby can outweigh that state.", "These states are calculated without spin–orbit coupling, which would split Te 5p."], "caution": "Some of these results are doubtful; see the notes after them.", "values": {"filled_shells": {"Ge 4s": {"electrons_per_atom": 1.9, "centre_eV": -7.52, "lower_mark_eV": -11.3, "upper_mark_eV": -1.3}, "Ge 4p": {"electrons_per_atom": 2.1, "centre_eV": null, "lower_mark_eV": null, "upper_mark_eV": -1.6}, "Te 5s": {"electrons_per_atom": 1.8, "centre_eV": -11.46, "lower_mark_eV": -12.7, "upper_mark_eV": -7.5}, "Te 5p": {"electrons_per_atom": 4.5, "centre_eV": -2.97, "lower_mark_eV": -6.2, "upper_mark_eV": -1.1}}, "shares_within_0.3_eV_of_the_valence_band_top_percent": {"Te 5p": 59, "Ge 4s": 25, "Ge 4p": 10, "Te 5s": 1, "the rest": 4}, "shares_within_0.3_eV_of_the_conduction_band_bottom_percent": {"Ge 4p": 48, "Te 5p": 5, "Te 5s": 4, "the rest": 42}, "shares_of_the_highest_filled_state_percent": {"Te 5p": 72, "Ge 4s": 26, "the rest": 2}, "shares_of_the_lowest_empty_state_percent": {"Ge 4p": 40, "Te 5s": 5, "Te 5p": 1, "the rest": 55}}, "structure": {"cell": {"a": 4.228, "b": 5.926, "c": 12.592}, "sites": [["Mg", "2a", 0, 0, 0], ["Ge", "4i", 0, 0, 0.3343], ["Te", "2d", 0.5, 0, 0.5], ["Te", "4j", 0.5, 0, 0.1662]], "relaxed_in": "r²SCAN+rVV10", "starting_structure": "a calculated one from the Alexandria database"}, "ground_state": {"method": "r²SCAN+rVV10", "program": "our DFT code", "energy_above_hull_meV_per_atom": 61, "magnetic_order": "none"}, "notes_on_the_results": {"notes": ["Part of Ge 4p lies far down, among the s bands, which pull its lower mark down to −11.2 eV, and can pull its centre too, which comes out at −4.24 eV, so neither is given as a value.", "The rest of the states lies in shells that aren't named, such as most elements' outer s, or in no orbital, as between the atoms. At the conduction-band bottom it is so large that the named shells are a poor description. Most metals' empty p shells aren't projected on, so their neighbours' counts and shares take in part of that weight.", "The remaining notes are on the crystal's structure and ground state.", "In r²SCAN+rVV10, a gap as narrow as this crystal's is often half the real one, or less."]}, "run_times": {"this_property": ["Our DFT code, r²SCAN+rVV10 single point with density of states (6 atoms, 7×7×7 k-mesh, 14×14×14 k-mesh for the density of states): 21 s on 16 vCPUs (AMD EPYC)."]}}